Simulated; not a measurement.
{"formula": "SrSnSiS4", "space_group": "P2_1/m", "property": "surface energy and band edges", "of": {"face": "(0 1 1)", "termination": "SnS2, with SrS at 0.41 Å beneath it as cut"}, "method": {"name": "r²SCAN on a slab, with HSE06 for the band edges that are marked so", "program": "dft", "known_error": "In our tests on ten faces, ionisation energies were on average 0.4 eV off in HSE06 and 0.8 in r²SCAN, and up to 1.1 and 1.7 too low (MgO), and seven faces' affinities 0.3 and 0.4 eV off on average, and up to 0.9 and 1.2; the surface energy is untested."}, "notes": ["The cut breaks 5.9 Sr–S (3.14 to 3.37 Å) and 3.0 Sn–S (2.90 Å) bonds per nm², for the two new faces together.", "The slab is bare and stoichiometric. A learned potential (PET-OMat) chose its cut and starting positions, from which r²SCAN relaxed it, with its middle held. A reconstruction may have been missed.", "The values leave out spin–orbit coupling.", "The remaining notes are on the crystal's structure and ground state.", "The gap in r²SCAN is typically 20 to 30% too narrow, by our tests."], "caution": "Some of these results are doubtful; see the notes after them.", "structure": {"cell": {"a": 6.546, "b": 6.534, "c": 8.404, "beta": 107.64}, "sites": [["Sr", "2e", 0.2242, 0.25, 0.0427], ["Sn", "2e", 0.2343, 0.25, 0.5496], ["Si", "2e", 0.7807, 0.25, 0.2152], ["S", "2e", 0.5725, 0.25, 0.3601], ["S", "2e", 0.6455, 0.25, 0.9542], ["S", "4f", -0.0033, -0.0004, 0.7177]], "relaxed_in": "r²SCAN", "starting_structure": "a calculated one from the Alexandria database", "slab": {"atoms": 56, "thickness_A": 20.3, "surface_cell": {"a": 6.55, "b": 10.64, "gamma": 103.8}}}, "values": {"surface_energy_J_per_m2": null, "ionisation_energy_eV": 5.75, "electron_affinity_eV": 3.44, "ionisation_energy_hse06_eV": 6.04, "electron_affinity_hse06_eV": 3.29, "gap_at_face_eV": 2.31, "tensile_surface_stress_averaged_over_directions_N_per_m": 0.2, "outer_atoms_move_out_from_slab_middle_A": {"S": {"least": 0.0, "greatest": 0.12}, "Sn": -0.23}}, "ground_state": {"method": "r²SCAN", "program": "dft", "energy_above_hull_meV_per_atom": 44, "magnetic_order": "none"}, "notes_on_the_results": {"notes": ["Relaxed in a learned potential, the crystal would itself distort in this face's cell. That may have lowered the surface energy by up to 0.13 J/m², so it isn't given as a value. The slab's free planes may have distorted too, so its other values are less sure.", "The face is weakly bound and r²SCAN lacks long-range dispersion forces, so its surface energy may be too low."]}, "run_times": {"this_property": ["The learned potential PET-OMat, first guess at the structure, which DFT may not use (14 atoms): 10 s on 4 vCPUs (AMD EPYC).", "The learned potential PET-OMat, screening and relaxations of candidate slabs, 3 runs (at most 128 atoms): from 59 s (1 face) to 5.0 min (14 faces) on 16 vCPUs (AMD EPYC), summing to 7.4 min.", "r²SCAN relaxation in a fixed cell, 8 runs (cell with vacuum): from 16 s (28 atoms, 6 k-points, 4 steps) to 39 s (42 atoms, 6 k-points, 9 steps) on 16 vCPUs, summing to 3.5 min.", "r²SCAN single point, 9 runs (cell with vacuum): from 8 s (42 atoms, 4 k-points) to 51 s (42 atoms, 16 k-points) on 16 vCPUs, summing to 4.0 min.", "r²SCAN single point, 6 runs: from 18 s (14 atoms, 48 k-points) to 41 s (28 atoms, 4 k-points, cell with vacuum) on 4 vCPUs (Intel Xeon), summing to 2.6 min.", "r²SCAN single point with band energies, 4 runs (cell with vacuum): from 23 s (42 atoms, 12 k-points, bands at 16 k-points) to 47 s (56 atoms, 8 k-points, bands at 17 k-points) on 16 vCPUs (AMD EPYC), summing to 2.2 min.", "r²SCAN single point with band energies, 2 runs (14 atoms, bands at 1 k-point): 12 s (30 k-points) and 12 s (24 k-points) on 4 vCPUs (Intel Xeon).", "HSE06 single point with band energies (14 atoms, 30 k-points, bands at 5 k-points): 16 s on 16 vCPUs (AMD EPYC).", "HSE06 single point, 4 runs (4 k-points, cell with vacuum): from 17 s (28 atoms) to 48 s (42 atoms) on 16 vCPUs, summing to 1.9 min.", "Together these used 5.3 vCPU-hours.", "These runs were for 4 cuts of its faces together."]}}